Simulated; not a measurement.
{"formula": "ZnS2O7", "space_group": "P-1", "property": "spin–orbit splittings at the band edges", "method": {"name": "r²SCAN with spin–orbit coupling", "program": "dft", "known_error": "In our tests on 11 semiconductors with no atom heavier than tellurium, r²SCAN's split-off energies were typically 5% under the measured ones (in Carrier and Wei, arXiv:cond-mat/0403409), while its gaps are usually too narrow, and its spin splittings have had only one test against measurement (Sakano et al., arXiv:1205.3005)."}, "notes": ["The bands, and so the gap, were made self-consistent with spin–orbit coupling, with no atom moved.", "The crystal has an inversion, which with time reversal keeps every level twofold, so no band's spins are split.", "The remaining notes are on the crystal's structure and ground state.", "The gap in r²SCAN is typically 20 to 30% too narrow, by our tests."], "values": {"r²SCAN_gap_without_the_coupling_eV": 5.64, "r²SCAN_gap_with_the_coupling_eV": 5.64, "valence_top_at": "Γ", "conduction_bottom_at": "Γ", "valence_spin_splitting_meV": 0, "valence_spin_splitting_coefficient_α_eV_Å": 0, "conduction_spin_splitting_meV": 0, "conduction_spin_splitting_coefficient_α_eV_Å": 0}, "structure": {"cell": {"a": 4.872, "b": 7.019, "c": 8.162, "alpha": 93.37, "beta": 94.23, "gamma": 107.41}, "sites": [["Zn", "1a", 0, 0, 0], ["Zn", "1h", 0.5, 0.5, 0.5], ["S", "2i", 0.0259, 0.6528, 0.2732], ["S", "2i", 0.3626, 0.7445, 0.8147], ["O", "2i", 0.0977, 0.8241, 0.1778], ["O", "2i", 0.1425, 0.8444, 0.8191], ["O", "2i", 0.1228, 0.3228, 0.5833], ["O", "2i", 0.2654, 0.5736, 0.3048], ["O", "2i", 0.2092, 0.5135, 0.8567], ["O", "2i", 0.4131, 0.1934, 0.0498], ["O", "2i", 0.4609, 0.7342, 0.6521]], "relaxed_in": "r²SCAN", "starting_structure": "a guess, made by putting other elements into another crystal's structure, and relaxing or resizing it with learned potentials"}, "ground_state": {"method": "r²SCAN", "program": "dft", "energy_above_hull_meV_per_atom": 0, "magnetic_order": "none"}, "notes_on_the_results": {"notes": ["Without the coupling, neither edge is a threefold level that lies clear of the other bands, so no split-off energy is given."]}, "run_times": {"this_property": ["r²SCAN+SOC single point with band energies (20 atoms, 40 k-points, with a search for the band edges over many further k-points): 19 s on 16 vCPUs (AMD EPYC)."]}}